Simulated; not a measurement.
{"material": "SrTiO₃/BiAl₀.₂₅Sc₀.₇₅O₃ on KTaO₃(001)", "family": "junctions of perovskite oxides", "design": {"substrate": "KTaO3", "face": "001", "first": "SrTiO3", "second": "BiAl0.25Sc0.75O3"}, "junction": "SrTiO₃/BiAl₀.₂₅Sc₀.₇₅O₃ on KTaO₃(001)", "structure": "perovskite", "substrate": "KTaO₃", "face": "(001)", "method": {"program": "dft", "version": "0.2.0 for most permittivities and relaxations of superlattices", "settings": "PAW at 520 eV. Each layer is relaxed in r²SCAN as a strained bulk crystal. Its band edges are those of a dielectric-dependent hybrid, which is PBE0 with its share of exact exchange set once to the inverse of the layer's electronic permittivity in r²SCAN. r²SCAN adds the shifts from a finer k-mesh and from spin–orbit coupling. The potentials at the atoms of an r²SCAN superlattice line up the two layers, whose middles are held while the interfaces relax, and the barriers are the mean of its two interfaces'."}, "check_against_measurements": {"summary": "The barrier for holes was compared with five measured junctions (Schafranek et al., 2011; Treske et al., 2015; Baniecki et al., 2017; Kim et al., 2019; Hoffmann et al., 2026), which are too few for a verdict. Two of the five are photoemission values that their authors think 0.3 and 0.4 eV too small, and two more junctions were left out since laboratories disagree. Its mean error was 0.58 eV in a value, more than the measured values' mean size of 0.34 eV, and 0.43 eV in a change between two junctions, which beats predicting no change (0.73 eV) only through one of the five. Two barriers calculated as 1.1 eV were measured as 0.16 and 0.30 eV, and one calculated as −0.54 eV as 0.15 eV. HSE06, which hadn't been chosen beforehand, did better on the same five, with 0.37 eV in a value and 0.16 eV in a change. The barrier for electrons did worse than predicting no change, with a mean error of 1.2 eV on six junctions, whose values were derived from valence offsets and gaps, or from tunnelling fits that their authors call underestimates (Kim et al., 2017 and 2019; Cho et al., 2021). Alloys and the gaps are unchecked.", "properties": {"barrier for holes": {"bar": "missed, with too few cases, an error in a change of 0.43 eV, against a bar of 0.35 and 0.73 for predicting no change, and an error in a value of 0.58 eV, against a bar of 0.17", "least_change_taken_as_resolved": "0.75 eV"}}, "failed": {"barrier for electrons": "an error in a change of 0.83 eV, against a bar of 0.13 and 0.27 for predicting no change"}}, "warnings": "An alloy is one small ordered cell, the interfaces are undoped, and the atoms don't vibrate. Whether a layer could be grown, or would relax its strain, separate or take another structure, is untested. Each bulk layer keeps a centre of inversion, so a ferroelectric is calculated unpolarised. The superlattice's free planes can polarise. In five junctions with a titanate, barring their moves in the plane changed the r²SCAN line-up by up to 0.05 eV. Relaxed in the DFT code's r²SCAN, eleven alloys' lattice constants lay from 0.1% below to 0.8% above the interpolated ones, so an alloy's strains can be out by that much. Two B cations in equal amounts are in rock-salt order, whose gap may be far from a random alloy's. The layers share an AO plane at one interface and a BO₂ plane at the other, and the barriers are the mean of the two. Those planes leave no charge even where the cations' valences differ, so any electron gas is left out.", "definitions": "The barrier for electrons is the second layer's conduction edge less the first's, and that for holes is the first's valence edge less the second's. Of the four methods, the last is the result, and the only one that the check against measurements speaks of. The substrate only sets the lattice in the plane. Strain is positive under tension, against a lattice that in an alloy is interpolated linearly between calculated ones.", "barriers_from_the_first_layer_into_the_second_eV": {"r²SCAN": {"electrons": 1.119, "holes": -0.276}, "HSE06": {"electrons": 0.877, "holes": -0.487}, "dielectric-dependent hybrid": {"electrons": 0.885, "holes": -0.47}, "that hybrid with spin–orbit coupling": {"electrons": 0.324, "holes": -0.434}}, "calculated_alignment": "staggered (type II)", "layers": [{"material": "SrTiO₃", "is_an_ordered_model_of_an_alloy": false, "strains_along_the_cell_vectors_in_the_plane_percent": [2.15, 2.15], "principal_strains_in_the_plane_percent": [2.15, 2.15], "strain_along_the_growth_percent": -1.34, "mean_bonds_A": {"Ti–O": 1.976}, "mean_B_O_B_angles_degrees": {"in the plane": 174.3, "across the plane": 171.3}, "electronic_permittivity_r2scan": 5.69, "share_of_exact_exchange": 0.176, "orbitals_of_the_edges_r2scan": {"valence": {"O 2p": 0.998}, "conduction": {"O 2p": 0.008, "Ti 3d": 0.992}}, "gap_eV": {"r²SCAN": 2.226, "HSE06": 3.309, "dielectric-dependent hybrid": 3.376, "that hybrid with spin–orbit coupling": 3.371}, "structure_before_relaxing_A": {"symbols": ["O", "O", "O", "O", "O", "O", "O", "O", "O", "O", "O", "O", "Ti", "Ti", "Ti", "Ti", "Sr", "Sr", "Sr", "Sr"], "cell": [[5.643, 0.0, 0.0], [0.0, 5.643, 0.0], [0.0, 0.0, 7.712735]], "positions": [[1.269675, 1.551825, -0.192821], [4.091175, 1.269675, 0.192821], [1.551825, 4.373325, -0.192821], [4.373325, 4.091175, 0.192821], [0.282146, 0.0, 1.928184], [2.539354, 2.8215, 1.928184], [1.269675, 1.551825, 4.049189], [4.091175, 1.269675, 3.663546], [1.551825, 4.373325, 4.049189], [4.373325, 4.091175, 3.663546], [-0.282146, 0.0, 5.784551], [3.103646, 2.8215, 5.784551], [0.0, 0.0, 0.0], [2.8215, 2.8215, 0.0], [0.0, 0.0, 3.856367], [2.8215, 2.8215, 3.856367], [2.8215, 0.0, 1.928184], [0.0, 2.8215, 1.928184], [2.8215, 0.0, 5.784551], [0.0, 2.8215, 5.784551]]}, "structure_after_relaxing_A": {"symbols": ["O", "O", "O", "O", "O", "O", "O", "O", "O", "O", "O", "O", "Ti", "Ti", "Ti", "Ti", "Sr", "Sr", "Sr", "Sr"], "cell": [[5.643, 0.0, 0.0], [0.0, 5.643, 0.0], [0.0, 0.0, 7.70737]], "positions": [[1.410666, 1.41084, 7.608095], [4.232166, 1.41066, 0.099275], [1.410834, 4.23234, 7.608095], [4.232334, 4.23216, 0.099275], [0.146539, 3e-05, 1.926843], [2.674961, 2.82153, 1.926843], [1.410666, 1.41084, 3.95296], [4.232166, 1.41066, 3.75441], [1.410834, 4.23234, 3.95296], [4.232334, 4.23216, 3.75441], [5.496461, -3e-05, 5.780528], [2.968039, 2.82147, 5.780528], [0.0, 0.0, 0.0], [2.8215, 2.8215, 0.0], [0.0, -0.0, 3.853685], [2.8215, 2.8215, 3.853685], [2.817383, -4.8e-05, 1.926843], [0.004117, 2.821452, 1.926843], [2.825617, 4.8e-05, 5.780528], [-0.004117, 2.821548, 5.780528]]}}, {"material": "BiAl₀.₂₅Sc₀.₇₅O₃", "is_an_ordered_model_of_an_alloy": true, "strains_along_the_cell_vectors_in_the_plane_percent": [0.59, 0.59], "principal_strains_in_the_plane_percent": [0.59, 0.59], "strain_along_the_growth_percent": -0.41, "mean_bonds_A": {"Al–O": 1.969, "Sc–O": 2.112}, "mean_B_O_B_angles_degrees": {"in the plane": 146.8, "across the plane": 146.1}, "electronic_permittivity_r2scan": 6.12, "share_of_exact_exchange": 0.163, "orbitals_of_the_edges_r2scan": {"valence": {"O 2s": 0.005, "O 2p": 0.815, "Sc 4s": 0.005, "Sc 3d": 0.014, "Bi 6s": 0.149, "Bi 6p": 0.009}, "conduction": {"O 2s": 0.135, "O 2p": 0.148, "Sc 4s": 0.01, "Sc 3d": 0.132, "Bi 6p": 0.57}}, "gap_eV": {"r²SCAN": 3.069, "HSE06": 3.699, "dielectric-dependent hybrid": 3.791, "that hybrid with spin–orbit coupling": 3.26}, "structure_before_relaxing_A": {"symbols": ["O", "O", "O", "O", "O", "O", "O", "O", "O", "O", "O", "O", "Al", "Sc", "Sc", "Sc", "Bi", "Bi", "Bi", "Bi"], "cell": [[5.643, 0.0, 0.0], [0.0, 5.643, 0.0], [0.0, 0.0, 7.906129]], "positions": [[1.269675, 1.551825, -0.197647], [4.091175, 1.269675, 0.197647], [1.551825, 4.373325, -0.197647], [4.373325, 4.091175, 0.197647], [0.282159, 0.0, 1.976532], [2.539341, 2.8215, 1.976532], [1.269675, 1.551825, 4.150711], [4.091175, 1.269675, 3.755418], [1.551825, 4.373325, 4.150711], [4.373325, 4.091175, 3.755418], [-0.282159, 0.0, 5.929597], [3.103659, 2.8215, 5.929597], [0.0, 0.0, 0.0], [2.8215, 2.8215, 0.0], [0.0, 0.0, 3.953064], [2.8215, 2.8215, 3.953064], [2.8215, 0.0, 1.976532], [0.0, 2.8215, 1.976532], [2.8215, 0.0, 5.929597], [0.0, 2.8215, 5.929597]]}, "structure_after_relaxing_A": {"symbols": ["O", "O", "O", "O", "O", "O", "O", "O", "O", "O", "O", "O", "Al", "Sc", "Sc", "Sc", "Bi", "Bi", "Bi", "Bi"], "cell": [[5.643, 0.0, 0.0], [0.0, 5.643, 0.0], [-0.013336, -0.023023, 7.901764]], "positions": [[1.029839, 1.599198, 7.533773], [4.03134, 1.096649, 0.412319], [1.598324, 4.523328, 7.489445], [4.599825, 4.020779, 0.367992], [0.560373, 0.14703, 1.862886], [2.217067, 2.962837, 1.9587], [1.064044, 1.721008, 4.37555], [3.867643, 1.051023, 3.543319], [1.762021, 4.568954, 4.358445], [4.56562, 3.898969, 3.526215], [5.069291, -0.170053, 6.038878], [3.412597, 2.65714, 5.943065], [0.0, 0.0, 0.0], [2.8215, 2.8215, -0.0], [-0.006668, -0.011512, 3.950882], [2.814832, 2.809988, 3.950882], [2.867131, -0.196888, 1.948439], [-0.033134, 2.59016, 1.910163], [2.762532, 0.173865, 5.953325], [0.019798, 3.029817, 5.991602]]}}], "superlattice": {"thicknesses_A": {"BiAl₀.₂₅Sc₀.₇₅O₃": 21.7, "SrTiO₃": 25.0}, "atoms_held": [1, 3, 6, 8, 11, 14, 17, 20, 23, 26, 29, 31, 34, 36, 39, 42, 45, 48, 51, 53, 56, 59, 63, 66, 70, 73, 76, 79, 82, 85, 89, 92, 95, 98, 102, 105, 108, 111, 115, 118], "structure_before_relaxing_A": {"symbols": ["O", "O", "O", "O", "O", "O", "O", "O", "O", "O", "O", "O", "O", "O", "O", "O", "O", "O", "O", "O", "O", "O", "O", "O", "O", "O", "O", "O", "O", "O", "O", "O", "O", "Al", "Al", "Al", "Sc", "Sc", "Sc", "Sc", "Sc", "Sc", "Sc", "Sc", "Bi", "Bi", "Bi", "Bi", "Bi", "Bi", "Bi", "Bi", "Bi", "Bi", "Bi", "O", "O", "O", "O", "O", "O", "O", "O", "O", "O", "O", "O", "O", "O", "O", "O", "O", "O", "O", "O", "O", "O", "O", "O", "O", "O", "O", "O", "O", "O", "O", "O", "O", "O", "O", "O", "O", "O", "O", "Ti", "Ti", "Ti", "Ti", "Ti", "Ti", "Ti", "Ti", "Ti", "Ti", "Ti", "Ti", "Ti", "Sr", "Sr", "Sr", "Sr", "Sr", "Sr", "Sr", "Sr", "Sr", "Sr", "Sr", "Sr", "Sr"], "cell": [[5.643, 0.0, 0.0], [0.0, 5.643, 0.0], [-0.036674, -0.063313, 46.778803]], "positions": [[1.006501, 1.558908, 46.410812], [1.029839, 1.599198, 7.533773], [1.016503, 1.576175, 15.435537], [4.018004, 1.073626, 8.314083], [4.004668, 1.050603, 16.215847], [1.574986, 4.483038, 46.366484], [1.598324, 4.523328, 7.489445], [1.584988, 4.500305, 15.391209], [4.586489, 3.997756, 8.269756], [4.573153, 3.974733, 16.17152], [0.560373, 0.14703, 1.862886], [0.547037, 0.124007, 9.76465], [0.533701, 0.100984, 17.666414], [2.217067, 2.962837, 1.9587], [2.203731, 2.939814, 9.860464], [2.190395, 2.916791, 17.762228], [1.064044, 1.721008, 4.37555], [1.050708, 1.697985, 12.277314], [1.037372, 1.674962, 20.179078], [3.867643, 1.051023, 3.543319], [3.854307, 1.028, 11.445083], [3.840971, 1.004977, 19.346847], [1.762021, 4.568954, 4.358445], [1.748685, 4.545931, 12.260209], [1.735349, 4.522908, 20.161973], [4.56562, 3.898969, 3.526215], [4.552284, 3.875946, 11.427979], [4.538948, 3.852923, 19.329743], [5.069291, 5.472947, 6.038878], [5.055955, 5.449924, 13.940642], [3.412597, 2.65714, 5.943065], [3.399261, 2.634117, 13.844829], [3.385925, 2.611094, 21.746593], [0.0, 0.0, -0.0], [5.629664, 5.619977, 7.901764], [5.616328, 5.596954, 15.803528], [2.808164, 2.798477, 7.901764], [2.794828, 2.775454, 15.803528], [5.636332, 5.631488, 3.950882], [5.622996, 5.608465, 11.852646], [5.60966, 5.585442, 19.75441], [2.814832, 2.809988, 3.950882], [2.801496, 2.786965, 11.852646], [2.78816, 2.763942, 19.75441], [2.867131, 5.446112, 1.948439], [2.853795, 5.423089, 9.850203], [2.840459, 5.400066, 17.751967], [5.609866, 2.59016, 1.910163], [5.59653, 2.567137, 9.811927], [5.583194, 2.544114, 17.713691], [2.762532, 0.173865, 5.953325], [2.749196, 0.150842, 13.855089], [0.019798, 3.029817, 5.991602], [0.006462, 3.006794, 13.893366], [-0.006874, 2.983771, 21.79513], [1.373992, 1.347527, 23.557418], [1.373992, 1.347527, 31.264788], [1.373992, 1.347527, 38.972158], [4.195492, 1.347347, 23.755968], [4.195492, 1.347347, 31.463338], [4.195492, 1.347347, 39.170708], [4.232166, 1.41066, 0.099275], [1.37416, 4.169027, 23.557418], [1.37416, 4.169027, 31.264788], [1.37416, 4.169027, 38.972158], [4.19566, 4.168847, 23.755968], [4.19566, 4.168847, 31.463338], [4.19566, 4.168847, 39.170708], [4.232334, 4.23216, 0.099275], [0.109865, 5.579717, 25.583536], [0.109865, 5.579717, 33.290906], [0.109865, 5.579717, 40.998276], [2.638287, 2.758217, 25.583536], [2.638287, 2.758217, 33.290906], [2.638287, 2.758217, 40.998276], [1.373992, 1.347527, 27.609653], [1.373992, 1.347527, 35.317023], [1.373992, 1.347527, 43.024393], [4.195492, 1.347347, 27.411103], [4.195492, 1.347347, 35.118473], [4.195492, 1.347347, 42.825843], [1.37416, 4.169027, 27.609653], [1.37416, 4.169027, 35.317023], [1.37416, 4.169027, 43.024393], [4.19566, 4.168847, 27.411103], [4.19566, 4.168847, 35.118473], [4.19566, 4.168847, 42.825843], [5.459787, 5.579657, 21.729851], [5.459787, 5.579657, 29.437221], [5.459787, 5.579657, 37.144591], [5.459787, 5.579657, 44.851961], [2.931365, 2.758157, 29.437221], [2.931365, 2.758157, 37.144591], [2.931365, 2.758157, 44.851961], [5.606326, 5.579687, 23.656693], [5.606326, 5.579687, 31.364063], [5.606326, 5.579687, 39.071433], [2.784826, 2.758187, 23.656693], [2.784826, 2.758187, 31.364063], [2.784826, 2.758187, 39.071433], [2.8215, 2.8215, -0.0], [5.606326, 5.579687, 27.510378], [5.606326, 5.579687, 35.217748], [5.606326, 5.579687, 42.925118], [2.784826, 2.758187, 27.510378], [2.784826, 2.758187, 35.217748], [2.784826, 2.758187, 42.925118], [2.780709, 5.579639, 25.583536], [2.780709, 5.579639, 33.290906], [2.780709, 5.579639, 40.998276], [5.610443, 2.758139, 25.583536], [5.610443, 2.758139, 33.290906], [5.610443, 2.758139, 40.998276], [2.788943, 5.579735, 21.729851], [2.788943, 5.579735, 29.437221], [2.788943, 5.579735, 37.144591], [2.788943, 5.579735, 44.851961], [5.602209, 2.758235, 29.437221], [5.602209, 2.758235, 37.144591], [5.602209, 2.758235, 44.851961]]}, "structure_after_relaxing_A": {"symbols": ["O", "O", "O", "O", "O", "O", "O", "O", "O", "O", "O", "O", "O", "O", "O", "O", "O", "O", "O", "O", "O", "O", "O", "O", "O", "O", "O", "O", "O", "O", "O", "O", "O", "Al", "Al", "Al", "Sc", "Sc", "Sc", "Sc", "Sc", "Sc", "Sc", "Sc", "Bi", "Bi", "Bi", "Bi", "Bi", "Bi", "Bi", "Bi", "Bi", "Bi", "Bi", "O", "O", "O", "O", "O", "O", "O", "O", "O", "O", "O", "O", "O", "O", "O", "O", "O", "O", "O", "O", "O", "O", "O", "O", "O", "O", "O", "O", "O", "O", "O", "O", "O", "O", "O", "O", "O", "O", "O", "Ti", "Ti", "Ti", "Ti", "Ti", "Ti", "Ti", "Ti", "Ti", "Ti", "Ti", "Ti", "Ti", "Sr", "Sr", "Sr", "Sr", "Sr", "Sr", "Sr", "Sr", "Sr", "Sr", "Sr", "Sr", "Sr"], "cell": [[5.643, 0.0, 0.0], [0.0, 5.643, 0.0], [-0.036674, -0.063313, 46.778803]], "positions": [[1.287518, 1.429325, 46.527778], [1.029839, 1.599198, 7.533773], [1.012362, 1.603818, 15.466485], [4.018004, 1.073626, 8.314083], [4.082324, 1.112203, 16.206886], [1.427967, 4.260399, 46.515158], [1.598324, 4.523328, 7.489445], [1.580119, 4.510164, 15.369434], [4.586489, 3.997756, 8.269756], [4.600036, 3.969452, 16.13023], [0.366393, 0.220614, 1.830798], [0.547037, 0.124007, 9.76465], [0.499454, 0.124407, 17.635182], [2.42186, 3.037328, 1.868897], [2.203731, 2.939814, 9.860464], [2.234234, 2.885986, 17.734536], [1.154124, 1.664742, 4.417966], [1.050708, 1.697985, 12.277314], [0.96931, 1.711623, 20.120736], [4.111157, 1.329043, 3.408589], [3.854307, 1.028, 11.445083], [3.812676, 0.988159, 19.386973], [1.654124, 4.501257, 4.424477], [1.748685, 4.545931, 12.260209], [1.767779, 4.582044, 19.853807], [4.32036, 4.167236, 3.431992], [4.552284, 3.875946, 11.427979], [4.577686, 3.773402, 19.610784], [5.063669, 5.466119, 6.044225], [5.055955, 5.449924, 13.940642], [3.411348, 2.681923, 5.936459], [3.399261, 2.634117, 13.844829], [3.180938, 2.684834, 21.784422], [0.094623, -0.053395, -0.028291], [5.629664, 5.619977, 7.901764], [5.586815, 5.592137, 15.775496], [2.808164, 2.798477, 7.901764], [2.833774, 2.786548, 15.796062], [5.653523, 5.645924, 3.935626], [5.622996, 5.608465, 11.852646], [5.612711, 5.608924, 19.714633], [2.781974, 2.818502, 3.926229], [2.801496, 2.786965, 11.852646], [2.696515, 2.732247, 19.743586], [3.073791, 5.265053, 1.849124], [2.853795, 5.423089, 9.850203], [2.706143, 5.353844, 17.877733], [5.413226, 2.398915, 1.859142], [5.59653, 2.567137, 9.811927], [5.575733, 2.460351, 17.60528], [2.71925, 0.140652, 5.953363], [2.749196, 0.150842, 13.855089], [0.021393, 3.024521, 6.001467], [0.006462, 3.006794, 13.893366], [-0.243108, 3.051668, 21.600161], [1.326531, 1.33291, 23.545758], [1.373992, 1.347527, 31.264788], [1.386952, 1.389614, 38.968437], [4.172847, 1.243532, 23.868435], [4.195492, 1.347347, 31.463338], [4.183136, 1.39371, 39.188312], [4.188604, 1.474188, 0.261781], [1.459691, 4.170322, 23.544066], [1.37416, 4.169027, 31.264788], [1.364734, 4.206065, 38.970224], [4.209832, 4.083148, 23.897989], [4.19566, 4.168847, 31.463338], [4.202107, 4.212876, 39.190804], [4.304614, 4.337568, 0.261877], [0.178339, 5.562439, 25.610081], [0.109865, 5.579717, 33.290906], [0.13411, 5.590086, 41.013586], [2.575066, 2.733893, 25.613961], [2.638287, 2.758217, 33.290906], [2.604466, 2.765821, 41.013049], [1.418288, 1.342997, 27.664346], [1.373992, 1.347527, 35.317023], [1.33978, 1.345151, 43.077393], [4.208267, 1.398148, 27.406145], [4.195492, 1.347347, 35.118473], [4.188365, 1.315181, 42.808301], [1.338084, 4.165972, 27.658799], [1.37416, 4.169027, 35.317023], [1.393434, 4.156928, 43.075243], [4.189245, 4.218195, 27.405131], [4.19566, 4.168847, 35.118473], [4.180881, 4.13857, 42.811775], [5.325815, 5.355612, 21.782558], [5.440468, 5.604422, 29.445865], [5.459787, 5.579657, 37.144591], [5.375526, 5.581325, 44.894621], [2.953793, 2.785458, 29.447114], [2.931365, 2.758157, 37.144591], [3.021828, 2.747366, 44.866363], [5.585324, 5.720922, 23.70471], [5.606326, 5.579687, 31.364063], [5.60188, 5.48774, 39.102673], [2.773898, 2.888144, 23.71804], [2.784826, 2.758187, 31.364063], [2.771949, 2.668489, 39.072306], [2.602746, 2.789264, -0.057481], [5.610149, 5.455596, 27.530619], [5.606326, 5.579687, 35.217748], [5.585081, 5.703309, 42.99678], [2.78311, 2.633156, 27.537538], [2.784826, 2.758187, 35.217748], [2.766973, 2.876523, 42.923232], [2.774301, 5.571082, 25.634618], [2.780709, 5.579639, 33.290906], [2.770256, 5.590152, 41.002576], [5.610562, 2.755256, 25.60899], [5.610443, 2.758139, 33.290906], [5.597649, 2.761489, 41.005621], [2.7372, 5.734633, 21.808058], [2.793718, 5.522066, 29.467044], [2.788943, 5.579735, 37.144591], [2.805501, 5.628247, 44.830567], [5.599253, 2.70145, 29.462756], [5.602209, 2.758235, 37.144591], [5.535787, 2.835885, 44.830684]]}}, "run_times": ["r²SCAN relaxation of a strained layer in the DFT code, 4 runs (20 atoms): 23 to 123 s each on 16 vCPUs (AMD EPYC, Intel Xeon).", "r²SCAN bands and permittivity of a strained layer in the DFT code, 2 runs (20 atoms): 62 to 204 s each on 16 vCPUs (AMD EPYC, Intel Xeon).", "r²SCAN, HSE06, dielectric-dependent hybrid and spin–orbit levels of a strained layer in the DFT code, 2 runs (20 atoms): 100 to 333 s each on 16 vCPUs (AMD EPYC, Intel Xeon).", "r²SCAN relaxation of the superlattice (120 atoms): 365 s on 16 vCPUs (Intel Xeon)."]}